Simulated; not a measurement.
{"formula": "AgInSe2", "space_group": "I-42d", "property": "relaxed structure and ground state", "method": {"name": "r²SCAN", "program": "VASP 6.6.1", "in_general": "The crystal is relaxed with density functional theory in VASP, a plane-wave PAW code, using r²SCAN, a meta-GGA functional, with spin. DFT starts from a learned potential's guess (PET-MAD or PET-OMat) where that lies near the starting structure, and from the starting structure too where the guess goes far. A few collinear magnetic orders are tried wherever a moment survives, and the relaxation keeps the starting symmetry unless such an order lowers it. All this is at 0 K, for perfectly ordered crystals, without zero-point energy, spin–orbit coupling, a Hubbard U or long-range dispersion forces. VASP gives the energies, forces and stresses, and our own optimiser moves the atoms and the cell, with the stress corrected for the finite cutoff."}, "values": {"volume_Å3_per_atom": 28.07, "density_g_per_cm3": 5.63, "formation_energy_eV_per_atom": -0.536, "cohesive_energy_eV_per_atom": 3.12, "band_gap_eV": 0.38, "least_direct_gap_eV": 0.38, "magnetic_order": "none"}, "structure": {"cell": {"a": 6.15, "c": 11.872}, "sites": [["Ag", "4a", 0, 0, 0], ["In", "4b", 0, 0, 0.5], ["Se", "8d", 0.2569, 0.25, 0.125]], "relaxed_in": "r²SCAN", "starting_structure": "a measured one from the Crystallography Open Database", "before_relaxation": {"space_group": "I-42d", "cell": {"a": 6.104, "c": 11.712}, "sites": [["Ag", "4a", 0, 0, 0], ["In", "4b", 0, 0, 0.5], ["Se", "8d", 0.2585, 0.25, 0.125]]}}, "measured": ["Measured at an unlisted temperature: a = 6.104 Å and c = 11.712 Å (Japanese Journal of Applied Physics 19, 85, 1980; COD 1509409). The relaxed volume is 2.9% larger. In the measured cell, the relaxed fractional coordinates put every atom within 0.01 Å of its measured place."], "notes_on_the_results": {"notes": ["Relaxed AgInSe₂: space group I-42d, 8 atoms in the primitive cell, 28.07 Å³ per atom, 5.63 g/cm³", "Neighbours: Ag has 4 Se at 2.66 Å [AgSe₄ tetrahedron]. In has 4 Se at 2.61 Å [InSe₄ tetrahedron]. Se has 2 In at 2.61 Å and 2 Ag at 2.66 Å.", "Formation energy: −0.536 eV per atom, from fcc Ag (space group Fm-3m), tetragonal In (space group I4/mmm) and trigonal Se (space group P3_121).", "Magnetism: no moments survive from a start with parallel spins.", "Band gap (r²SCAN): 0.38 eV, direct, at Γ."]}, "run_times": {"this_calculation": ["VASP, r²SCAN single point, 3 runs (8 atoms): from 73 s (3×3×3 k-mesh, spin-polarised, light settings) to 2.4 min (128 k-points) on 4 vCPUs (AMD EPYC), summing to 5.8 min.", "The learned potential PET-OMat, finite-difference Hessian to precondition DFT's relaxation (8 atoms): 9 s on 4 vCPUs (AMD EPYC).", "VASP, r²SCAN relaxation (8 atoms, 75 k-points, 3 steps): 4.3 min on 4 vCPUs (AMD EPYC).", "VASP, r²SCAN single point with band energies (8 atoms, 5×5×5 k-mesh, bands at 76 k-points): 6.5 min on 4 vCPUs (AMD EPYC).", "Together these used 67 vCPU-minutes."]}}